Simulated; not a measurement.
{"formula": "W3MoSe8", "space_group": "P-6m2", "property": "orbital make-up of the electronic states", "method": {"name": "r²SCAN+rVV10, with Löwdin's projections of the states", "program": "our DFT code", "known_error": "In our tests on 61 crystals, our DFT code and VASP agreed within 0.05 eV on a centre and 1 point on a share nine times in ten, but another choice of orbitals often changes a share by 10 to 60% of itself, and typically moves a centre by 0.1 eV, or by 0.3 for an early metal's d and 0.7 for a metal's p."}, "notes": ["Our DFT code projects the states on free atoms' orbitals, made orthogonal by Löwdin's method, and our own script averages over energy, so counts and shares are approximate.", "A shell's centre is the mean energy of the middle 80% of its filled states, over all its element's atoms, and its marks are the means around their 10% and 90% points. Its count includes its share of the bonds, so a formally empty shell has one too.", "Energies are from the valence-band top, and states are counted down to −17 eV. A shell may have gaps between its marks, so its centre is a mean and needn't be a level. Weight in a distant band can pull a mark far out, and the centre too.", "The shares of the highest filled and the lowest empty state are means over any states that are degenerate with them. Those within 0.3 eV can differ, since a flatter band nearby can outweigh that state.", "The rest of the states lies in shells that aren't named, such as most elements' outer s, or in no orbital, as between the atoms. Most metals' empty p shells aren't projected on, so their neighbours' counts and shares take in part of that weight.", "These states are calculated without spin–orbit coupling, which would split Se 4p and W 5d."], "caution": "The crystal's structure or ground state is in some doubt; see the notes after the results.", "values": {"filled_shells": {"W 5d": {"electrons_per_atom": 5.0, "centre_eV": -3.19, "lower_mark_eV": null, "upper_mark_eV": -0.9}, "Mo 4d": {"electrons_per_atom": 5.2, "centre_eV": -3.09, "lower_mark_eV": null, "upper_mark_eV": -1.0}, "Se 4p": {"electrons_per_atom": 4.2, "centre_eV": -3.72, "lower_mark_eV": -6.1, "upper_mark_eV": -1.6}}, "shares_within_0.3_eV_of_the_valence_band_top_percent": {"W 5d": 57, "Se 4p": 28, "Mo 4d": 8, "the rest": 7}, "shares_within_0.3_eV_of_the_conduction_band_bottom_percent": {"Mo 4d": 46, "Se 4p": 30, "W 5d": 18, "the rest": 7}, "shares_of_the_highest_filled_state_percent": {"W 5d": 57, "Se 4p": 27, "Mo 4d": 9, "the rest": 8}, "shares_of_the_lowest_empty_state_percent": {"Se 4p": 35, "Mo 4d": 30, "W 5d": 28, "the rest": 7}}, "structure": {"cell": {"a": 3.301, "c": 26.271}, "sites": [["W", "1a", 0, 0, 0], ["W", "2h", "1/3", "2/3", 0.2502], ["Mo", "1b", 0, 0, 0.5], ["Se", "2g", 0, 0, 0.1869], ["Se", "2g", 0, 0, 0.3136], ["Se", "2h", "1/3", "2/3", 0.0634], ["Se", "2h", "1/3", "2/3", 0.4369]], "relaxed_in": "r²SCAN+rVV10", "starting_structure": "an ordered model of a disordered alloy, made by putting other elements into a structure from the Materials Project or the Crystallography Open Database and relaxing it with the learned potential PET-OMat"}, "ground_state": {"method": "r²SCAN+rVV10", "program": "our DFT code", "energy_above_hull_meV_per_atom": 1, "magnetic_order": "none"}, "notes_on_the_results": {"notes": ["Part of W 5d lies far down, among the s bands, which pull its lower mark down to −8.2 eV, so that isn't given as a value.", "Part of Mo 4d lies far down, among the s bands, which pull its lower mark down to −7.6 eV, so that isn't given as a value.", "The remaining notes are on the crystal's structure and ground state.", "At its size, the gap in r²SCAN+rVV10 is typically 20 to 40% too narrow, by our tests, and can be under half the real one."]}, "run_times": {"this_property": ["Our DFT code, r²SCAN+rVV10 single point with density of states (12 atoms, 243 k-points, 1,083-point k-mesh for the density of states): 33 s on 16 vCPUs (AMD EPYC)."]}}